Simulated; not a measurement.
{"formula": "KNaLaNbO5", "space_group": "P4/nmm", "property": "orbital make-up of the electronic states", "method": {"name": "r²SCAN, with Löwdin's projections of the states", "program": "our DFT code", "known_error": "In our tests on 61 crystals, our DFT code and VASP agreed within 0.05 eV on a centre and 1 point on a share nine times in ten, but another choice of orbitals often changes a share by 10 to 60% of itself, and typically moves a centre by 0.1 eV, or by 0.3 for an early metal's d and 0.7 for a metal's p."}, "notes": ["Our DFT code projects the states on free atoms' orbitals, made orthogonal by Löwdin's method, and our own script averages over energy, so counts and shares are approximate.", "A shell's centre is the mean energy of the middle 80% of its filled states, over all its element's atoms, and its marks are the means around their 10% and 90% points. Its count includes its share of the bonds, so a formally empty shell has one too.", "What a shell has below the lowest energy that is counted, as in the 2s bands of N, O and F, is left out, so its count can be short.", "Energies are from the valence-band top, and states are counted down to −12 eV, or −17 for K 3p. A shell may have gaps between its marks, so its centre is a mean and needn't be a level. Weight in a distant band can pull a mark far out, and the centre too.", "The shares of the highest filled and the lowest empty state are means over any states that are degenerate with them. Those within 0.3 eV can differ, since a flatter band nearby can outweigh that state.", "The rest of the states lies in shells that aren't named, such as most elements' outer s, or in no orbital, as between the atoms. Most metals' empty p shells aren't projected on, so their neighbours' counts and shares take in part of that weight.", "The d shell of La is wide enough to take in part of the neighbours' states, so its weight in the filled states can be too high.", "The f shell of La is empty in the free atom, so its count is mixed in from other states, and its weight in the filled states depends much on the projection.", "r²SCAN puts the empty f levels of La too low, so their share of the lowest empty states can be too high.", "The remaining notes are on the crystal's structure and ground state.", "In a wide-gap oxide of Ti, V, Nb, Ta, Mo or W, the gap in r²SCAN is typically 0 to 15% below the measured edge of absorption, by our tests."], "values": {"filled_shells": {"K 3p": {"electrons_per_atom": 6.0, "centre_eV": -12.49, "lower_mark_eV": -12.6, "upper_mark_eV": -12.4}, "La 5d": {"electrons_per_atom": 1.1, "centre_eV": -2.28, "lower_mark_eV": -3.4, "upper_mark_eV": -0.8}, "La 4f": {"electrons_per_atom": 0.2, "centre_eV": -1.07, "lower_mark_eV": -2.7, "upper_mark_eV": -0.1}, "Nb 4d": {"electrons_per_atom": 2.6, "centre_eV": -3.07, "lower_mark_eV": -3.5, "upper_mark_eV": -2.5}, "O 2p": {"electrons_per_atom": 4.9, "centre_eV": -1.68, "lower_mark_eV": -3.2, "upper_mark_eV": -0.4}}, "shares_within_0.3_eV_of_the_valence_band_top_percent": {"O 2p": 93, "La 4f": 2, "La 5d": 1, "the rest": 3}, "shares_within_0.3_eV_of_the_conduction_band_bottom_percent": {"La 5d": 42, "Nb 4d": 19, "O 2p": 16, "La 4f": 4, "the rest": 19}, "shares_of_the_highest_filled_state_percent": {"O 2p": 94, "La 4f": 2, "La 5d": 1, "the rest": 3}, "shares_of_the_lowest_empty_state_percent": {"La 5d": 43, "Nb 4d": 20, "O 2p": 14, "La 4f": 2, "the rest": 21}}, "structure": {"origin_choice": 2, "cell": {"a": 5.796, "c": 8.271}, "sites": [["K", "2a", 0.75, 0.25, 0], ["Na", "2c", 0.25, 0.25, 0.2413], ["La", "2b", 0.75, 0.25, 0.5], ["Nb", "2c", 0.25, 0.25, 0.747], ["O", "2c", 0.25, 0.25, 0.9686], ["O", "8j", 0.0216, 0.0216, 0.6762]], "relaxed_in": "r²SCAN", "starting_structure": "a measured one from the Crystallography Open Database"}, "ground_state": {"method": "r²SCAN", "program": "our DFT code", "energy_above_hull_meV_per_atom": 0, "magnetic_order": "none"}, "notes_on_the_results": {"notes": ["The highest energy at which K 3p holds most of the states is −12.39 eV, and the next band begins 8.65 eV above that."]}, "run_times": {"this_property": ["Our DFT code, r²SCAN single point with density of states (18 atoms, 75 k-points, 700-point k-mesh for the density of states): 16 s on 16 vCPUs (AMD EPYC)."]}}